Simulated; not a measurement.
{"step": "cyclo[C(CHO)CHCHCHCH]* + O* → cyclo[C(CO)CHCHCHCH]* + OH*", "face": "Rh(100)", "about": "Part of a network of reactions for the thermal atomic layer deposition of Rh on itself. The slab was cut from the crystal at rev-vdW-DF2's lattice (a = 3.811 Å), and is 7.6 Å thick, with its lowest 60% of atoms held. In rev-vdW-DF2 its surface energy is 14% above that of the lowest face that was tried, (111). In rev-vdW-DF2's tests of this slab with Cl, CO and an adatom, a finer k-mesh than the energies' moved an energy of adsorption by up to 0.01 eV (0.6%), a wider cell (where the site was the same) by 0.007 eV (0.4%), and more held layers by 0.02 eV (1.1%), where the percentages are of those energies' mean size.", "method": "Plane-wave PAW DFT in our DFT code. rev-vdW-DF2 made the structures and vibrations, from starts that learned potentials proposed, and r²SCAN+rVV10, optB88-vdW and RPBE are single points on those structures. optB88-vdW is close kin to rev-vdW-DF2, so their agreement shows little, and RPBE has no dispersion, so it binds large fragments too weakly. A star marks what is adsorbed. Each fragment is alone in its cell on a clean face, where a film that grows is crowded and rough. Energies are electronic, with no zero-point energy unless they say so. The slab is Rh80, with its lowest 48 atoms held, in a cell of 1.16 nm² by 22.5 Å, with a dipole correction. Its k-mesh is 2×2 shifted for structures and 3×3 for energies, which are extrapolated from a Gaussian smearing of 0.2 eV. Each energy had a search for lower electronic states. rev-vdW-DF2's also tested for a magnet, and the other methods have spin only where it found one. Wavenumbers are with the slab held still, so by the reduced mass the stretch of a bond to one of its atoms is too low, by up to about half where that atom is much the lighter. Reactants and products are each at their lowest found, and apart, from runs that aren't among those timed here. Atoms count as bonded within 1.22 times the sum of their covalent radii plus 0.1 Å, and hollows of different stacking aren't told apart.", "search": "The learned potential PET-MAD began 18 scans and 40 guesses with the bonds half made, and refined the lowest, which it also tried at 24 other places. Another learned potential climbed from 32 copies of the lowest tops. DFT tried 1 of the lowest paths, and a lower one may exist. Moves between sites and conformers are taken to be faster than the step. One calculator jumped between all these structures, which is the likely cause of any warning on its trajectory's energy.", "known_errors": ["Against 15 barriers of small molecules on Ru, Rh, Ir and NiAl, derived from measurements (three are those of functionals that match molecular beams, one of them RPBE), the mean absolute error was 0.41 eV (46% of the mean size) in rev-vdW-DF2, 0.50 (55%) in r²SCAN+rVV10, 0.35 (39%) in optB88-vdW and 0.16 (18%) in RPBE. On average rev-vdW-DF2 put the 7 from the gas 0.56 eV (77%) too low, the 5 splittings on the surface 0.29 eV (31%) too low and the 3 recombinations 0.28 eV (22%) too high. In rev-vdW-DF2, 29 differences between them of over 0.2 eV (0.87 on average) were 58% off, and 86% had the right sign. So rev-vdW-DF2 missed our pass mark (0.2 eV and 25%, with differences under 50% off and 85% right in sign). RPBE met it. Trends between faces are barely tested. No measured case had a halogen, a precursor or a large ligand, or was on Mo or a silicide.", "A random 162 steps were searched again on PET-MAD alone, about three times as hard and from another seed. In rev-vdW-DF2 its top was over 0.1 eV lower (about 14% of a typical barrier) in 24, and that much higher in 11. Only 10 of the lower ones were converged saddles that lead to the products, and those were at most 0.5 eV lower.", "As a test of the program alone, VASP made r²SCAN+rVV10 single points on the same structures for 1099 steps of smaller fragments without spin. Its barriers differed from our DFT code's by a mean 0.004 eV (0.6% of their mean size), and by at most 0.03."], "outcome": "The top is a saddle that was converged on DFT's forces, with a negative curvature along its mode. DFT relaxations from its two sides gave the structures before and after it. Those could stop at 0.05 eV/Å, so either may be a shelf and no true minimum.", "top_above_the_reactants_eV": {"rev-vdW-DF2": 0.9, "r²SCAN+rVV10": 1.01, "optB88-vdW": 0.94, "RPBE": 0.91, "range": "0.11 eV, 12% of their mean size (0.11 eV without RPBE)"}, "reaction_energy_eV": {"rev-vdW-DF2": 0.04, "r²SCAN+rVV10": 0.11, "optB88-vdW": 0.03, "RPBE": -0.27, "range": "0.38 eV, 338% of their mean size (0.08 eV without RPBE)", "signs": "differ, but only by RPBE's"}, "rates": {"about": "By transition-state theory, at kT/h over the highest in free energy of the top and the two sides, with no tunnelling, diffusion or count of equivalent paths. Where two fragments meet, a constant is per site, and is to be multiplied by both coverages. The adsorbate's atoms vibrate harmonically on a rigid slab, with imaginary modes and those under 50 cm⁻¹ raised to that, which understates the entropy of what is loosely bound.", "°C": [200, 300, 400], "forward": {"rev-vdW-DF2_zero_point_change_to_the_top_eV": -0.12, "rev-vdW-DF2_prefactor_over_the_top_at_300_°C_per_s": "2.1e+12", "log10_rate_constant_per_s": {"rev-vdW-DF2": [4.1, 5.5, 6.6], "r²SCAN+rVV10": [2.9, 4.5, 5.7], "optB88-vdW": [3.6, 5.1, 6.2], "RPBE": [3.9, 5.4, 6.4], "range": [1.2, 1.0, 0.9], "range_without_RPBE": [1.2, 1.0, 0.9]}}, "backward": {"rev-vdW-DF2_zero_point_change_to_the_top_eV": -0.13, "rev-vdW-DF2_prefactor_over_the_top_at_300_°C_per_s": "8.7e+11", "log10_rate_constant_per_s": {"rev-vdW-DF2": [4.3, 5.6, 6.5], "r²SCAN+rVV10": [3.9, 5.3, 6.2], "optB88-vdW": [3.7, 5.1, 6.1], "RPBE": [0.7, 2.7, 4.1], "range": [3.6, 2.9, 2.4], "range_without_RPBE": [0.6, 0.5, 0.4]}}}, "in_rev-vdW-DF2": {"apart": {"cyclo[C(CHO)CHCHCHCH]*": "O to 1 Rh; C to 1 Rh (×6)", "O*": "O to 4 Rh", "OH*": "O to 2 Rh", "cyclo[C(CO)CHCHCHCH]*": "C to 1 Rh (×6)"}, "along_the_path": {"before": {"eV_against_the_top_on_the_structures_mesh": -0.78, "parting_C2–H3_Å": 1.1, "forming_H3–O13_Å": 2.26, "bonded": "O to 1 Rh; C to 1 Rh (×6); O to 2 Rh"}, "top": {"eV_against_the_top_on_the_structures_mesh": 0.0, "parting_C2–H3_Å": 1.42, "forming_H3–O13_Å": 1.19, "bonded": "O to 1 Rh; C to 1 Rh (×6); O to 2 Rh"}, "after": {"eV_against_the_top_on_the_structures_mesh": -0.95, "parting_C2–H3_Å": 2.35, "forming_H3–O13_Å": 0.99, "bonded": "C to 1 Rh (×6); O to 2 Rh"}}, "at_the_top": {"bonds_to_the_slab_Å": {"O1–Rh(s)": [2.08], "C2–Rh(s)": [2.1], "C4–Rh(s)": [2.17], "C5–Rh(s)": [2.25], "C7–Rh(s)": [2.36], "C9–Rh(s)": [2.17], "C11–Rh(s)": [2.12], "O13–Rh(s)": [1.99, 2.01]}, "own_bonds_Å": {"O1–C2": 1.29, "C2–C4": 1.45, "C4–C5": 1.47, "C5–C7": 1.44, "C7–C9": 1.46, "C4–C11": 1.48, "C9–C11": 1.48, "H3–O13": 1.19}, "bader_charge_e": -1.08, "bader_charges_e": {"O1": -1.0, "C2": 0.49, "C4": -0.07, "C5": -0.1, "C7": -0.09, "C9": -0.09, "C11": -0.09, "O13": -0.85}, "work_function_eV": {"clean": 5.37, "with_it": 4.9}, "d_band_centre_of_the_bonded_atoms_when_clean_eV": -1.69, "largest_move_of_a_slab_atom_Å": 0.12, "wavenumbers_cm-1": "1331i 77 128 130 235 273 320 338 360 371 389 456 474 522 573 612 715 750 757 765 804 865 867 936 975 1024 1076 1146 1157 1229 1268 1291 1313 1324 1357 3030 3058 3089 3115", "structure_Å": "O1 0.00 0.00 2.00; C2 0.52 -1.18 1.93; H3 1.94 -1.04 1.88; C4 -0.21 -2.42 2.04; C5 0.40 -3.75 2.10; H6 1.41 -3.91 2.50; C7 -0.65 -4.73 2.14; H8 -0.53 -5.74 2.53; C9 -1.94 -4.04 2.09; H10 -2.82 -4.45 2.60; C11 -1.69 -2.59 2.04; H12 -2.32 -1.89 2.58; O13 3.05 -0.80 1.52; Rh(s) 0.47 0.67 0.08; Rh(s) 0.55 -2.09 0.03; Rh(s) 0.54 -4.79 0.11; Rh(s) -2.19 -4.79 0.08; Rh(s) -2.17 -2.11 0.03; Rh(s) 3.27 -2.15 0.06; Rh(s) 3.22 0.62 0.11"}}, "run_times": ["a search for a fragment's poses with the learned potential PET-MAD (92 atoms): 651 s on 16 vCPUs (Intel Xeon).", "a search for a step's saddles with the learned potential PET-MAD (93 atoms): 1,921 s on 16 vCPUs (Intel Xeon).", "rev-vdW-DF2 search for a saddle and its ends in our DFT code, with the learned potential PET-MAD choosing the steps (93 atoms): 709 s on 16 vCPUs (AMD EPYC).", "rev-vdW-DF2 relaxation of a slab in our DFT code (80 atoms): 67 s on 16 vCPUs (Intel Xeon).", "rev-vdW-DF2 single point on a slab in our DFT code, with a search for lower electronic states, 3 runs (80 to 93 atoms): 26 to 531 s each on 16 vCPUs (AMD EPYC).", "r²SCAN+rVV10 single point on a slab in our DFT code, with a search for lower electronic states, 2 runs (80 to 93 atoms): 258 to 309 s each on 16 vCPUs (AMD EPYC, Intel Xeon).", "optB88-vdW single point on a slab in our DFT code, with a search for lower electronic states, 2 runs (80 to 93 atoms): 68 to 98 s each on 16 vCPUs (AMD EPYC, Intel Xeon).", "RPBE single point on a slab in our DFT code, with a search for lower electronic states, 2 runs (80 to 93 atoms): 41 to 73 s each on 16 vCPUs (AMD EPYC, Intel Xeon).", "searches for saddles and their ends with a learned potential, and not DFT (93 atoms): 22 s on one shared H100.", "rev-vdW-DF2 force constants of an adsorbate by finite differences in our DFT code, 3 runs (93 atoms): 496 to 664 s each on 16 vCPUs (AMD EPYC, Intel Xeon)."]}